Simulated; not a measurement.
{"formula": "ZrSnO3", "space_group": "R-3", "property": "electronic permittivity and Born charges", "method": {"name": "HSE06 perturbation theory, with the ions held, on the structure from r²SCAN+rVV10", "program": "dft", "known_error": "In our tests of HSE06 on 19 crystals without moments, the electronic permittivity was typically 2% from the measured one, and at worst 35% too low."}, "notes": ["Those differ slightly, which adds to the error of any difference between the runs, and can by itself fail a check.", "The indices and the reflectance, at normal incidence, hold well below the gap and above the vibrations, and the polarisability is by Clausius and Mossotti's relation. A single permittivity is a mean over directions, and the single index and the reflectance follow from the mean electronic permittivity. The principal indices are listed lowest first, and the birefringence is their spread.", "Tensors have x along a and y in the plane of a and b, and a Born tensor is that of the atom at its site's listed position, with a row for each direction of the field.", "The structure's stability wasn't tested in HSE06.", "The values leave out spin–orbit coupling.", "The remaining notes are on the crystal's structure and ground state.", "The gap in r²SCAN+rVV10 is typically 20 to 30% too narrow, by our tests."], "caution": "Some of these results are doubtful; see the notes after them.", "structure": {"cell": {"a": 5.425, "c": 20.283}, "sites": [["Zr", "6c", 0, 0, 0.1677], ["Sn", "6c", 0, 0, 0.392], ["O", "18f", 0.0017, 0.3425, 0.5542]], "relaxed_in": "r²SCAN+rVV10", "starting_structure": "a calculated one from the Alexandria database"}, "values": {"electronic_permittivity": 4.34, "refractive_index": 2.08, "principal_refractive_indices": [1.978, 2.133, 2.133], "birefringence": 0.155, "reflectance_below_the_gap": 0.123, "electronic_polarisability_Å3_per_formula_unit": 10.8, "electronic_permittivity_tensor": [[4.55, 0, 0], [0, 4.55, 0], [0, 0, 3.91]], "born_charges_e": [{"site": "Zr", "mean": 5.33, "tensor": [[6.1, 0.08, 0], [-0.08, 6.1, 0], [0, 0, 3.78]]}, {"site": "Sn", "mean": 2.84, "tensor": [[2.79, -0.01, 0], [0.01, 2.79, 0], [0, 0, 2.92]]}, {"site": "O", "mean": -2.72, "tensor": [[-2.95, 0.07, -0.71], [0.12, -2.98, 1.46], [-0.59, 1.17, -2.24]]}]}, "ground_state": {"method": "r²SCAN+rVV10", "program": "dft", "energy_above_hull_meV_per_atom": 165, "magnetic_order": "none"}, "notes_on_the_results": {"notes": ["The field's k-mesh was a little too coarse. So HSE06's response is corrected by two thirds of the change that r²SCAN shows from that mesh to a converged one, since HSE06's electronic permittivity changed by about that share in our tests. Uncorrected, the mean electronic permittivity is 4.24."]}, "run_times": {"this_property": ["HSE06 single point (10 atoms, 16 k-points): 7 s on 16 vCPUs (AMD EPYC).", "HSE06 DFPT permittivity and Born charges with their ground state (10 atoms, 16 k-points): 2.7 min on 16 vCPUs (AMD EPYC).", "r²SCAN DFPT permittivity and Born charges with their ground state (10 atoms, 16 k-points): 52 s on 4 vCPUs (AMD EPYC).", "r²SCAN DFPT permittivity and Born charges with their ground state (10 atoms, 81 k-points, further k-points of its own for the field's response): 10 s on 4 vCPUs (AMD EPYC 9R05).", "Together these used 49 vCPU-minutes."]}}